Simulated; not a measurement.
{"formula": "La6TcI10", "space_group": "P-1", "property": "relaxed structure and formation energy", "method": {"name": "r²SCAN+rVV10", "program": "our DFT code", "known_error": "On compounds with a large volume per atom in our tests, it missed measured formation enthalpies by 0.06 eV per atom and volumes by 1.7% on average. Its competing phases and elements may have used any of our builds. Put on one zero, their energies agreed within 0.13 meV per atom in nine of ten, but about one magnetic run in fifty ended in another state."}, "notes": ["A learned potential took the relaxation's first steps, and DFT finished it. No distortion of lower symmetry was looked for, except any that an order of spins or orbitals brings, so the crystal may be unstable against one.", "The values with spin–orbit coupling rest on a further run, with no atom moved and the spins started along c. All the others leave it out. In our tests on six compounds, our DFT code and VASP differed by 0.01 eV per atom on average in the coupling's effect on the formation energy.", "The hull is built from a list of measured and predicted phases of these elements, in the same method. Most of those were relaxed by a learned potential and then loosely by DFT, which in a few left the potential's cell as it was.", "In our tests the cohesive energies of 22 transition metals missed by 0.4 eV per atom on average, and a compound carries its elements' errors in proportion.", "The density takes Tc's mass number as 98.", "A label such as La1 counts that element's sites, in the structure's order.", "The formation energy is relative to double hcp La, hcp Tc and solid I₂.", "Technetium has no stable isotope, so this crystal is radioactive.", "Its gap is called direct or indirect in the zone of the magnetic cell, which is twice as large as the crystal's primitive cell and folds its bands.", "r²SCAN+rVV10 can choose the wrong magnetic order, or give one to a crystal that really has none."], "caution": "Some of these results are doubtful; see the notes after them.", "structure": {"cell": {"a": 8.004, "b": 9.991, "c": 10.017, "alpha": 108.56, "beta": 106.17, "gamma": 97.52}, "sites": [["La", "2i", 0.0231, 0.9086, 0.7053], ["La", "2i", 0.1145, 0.7537, 0.037], ["La", "2i", 0.3617, 0.1741, 0.1348], ["Tc", "1a", 0, 0, 0], ["I", "2i", 0.0904, 0.8146, 0.3691], ["I", "2i", 0.1967, 0.6346, 0.7248], ["I", "2i", 0.277, 0.4665, 0.0885], ["I", "2i", 0.3764, 0.2794, 0.4719], ["I", "2i", 0.4491, 0.0924, 0.8125]], "relaxed_in": "r²SCAN+rVV10", "before_relaxation": {"source": "a guess, made by putting other elements into another crystal's structure, and relaxing or resizing it with learned potentials", "space_group": "P1", "cell": {"a": 8.039, "b": 9.995, "c": 10.11, "alpha": 107.81, "beta": 105.64, "gamma": 96.98}, "sites": [["La", "1a", 0, 0, 0], ["La", "1a", 0.0597, 0.8204, 0.4059], ["La", "1a", 0.1393, 0.6785, 0.7389], ["La", "1a", 0.385, 0.082, 0.8329], ["La", "1a", 0.6722, 0.7414, 0.5736], ["La", "1a", 0.9126, 0.1564, 0.6638], ["Tc", "1a", 0.036, 0.898, 0.7055], ["I", "1a", 0.1211, 0.7262, 0.0742], ["I", "1a", 0.2399, 0.5533, 0.4345], ["I", "1a", 0.2927, 0.3793, 0.791], ["I", "1a", 0.393, 0.1894, 0.1661], ["I", "1a", 0.4818, 0.0076, 0.5172], ["I", "1a", 0.5773, 0.8189, 0.889], ["I", "1a", 0.6652, 0.6353, 0.2409], ["I", "1a", 0.7558, 0.4469, 0.6148], ["I", "1a", 0.821, 0.2699, 0.9694], ["I", "1a", 0.9364, 0.0962, 0.3332]]}}, "values": {"formation_energy_eV_per_atom": -1.481, "energy_above_hull_meV_per_atom": 4, "cohesive_energy_eV_per_atom": 4.22, "band_gap_eV": 0.61, "gap_is_direct": false, "least_direct_gap_eV": 0.66, "density_g_per_cm3": 5.16, "volume_Å3_per_atom": 41.64, "magnetic_order": "antiferromagnetic", "kind_of_order_is_decided_in_this_method": true, "net_moment_μB_per_formula_unit": 0.0, "formation_energy_with_spin_orbit_eV_per_atom": -1.467, "band_gap_with_spin_orbit_eV": 0.6, "dimensions_of_bonding": 3, "is_polar": false, "nearest_neighbours_Å": {"La–Tc": 2.83, "La–I": 3.16}, "neighbours": {"La1, La2 and La3": "1 Tc at 2.83 to 2.87 Å, 5 I at 3.16 to 3.45 Å and 4 La at 3.96 to 4.15 Å", "Tc": "6 La (2 at 2.83 and 4 at 2.87 Å) [octahedron]", "I1 and I2": "3 La at 3.25 to 3.45 Å", "I3": "3 La (1 at 3.23, 1 at 3.24 and 1 at 3.43 Å)", "I4": "2 La at 3.16 and 3.17 Å (77° apart)", "I5": "4 La at 3.32 to 3.36 Å"}, "lowest_mixture_of_other_formulas": [{"formula": "La10Tc2I15", "space_group": "P-1", "share_of_atoms": 0.635, "formation_energy_eV_per_atom": -1.419, "structure_is_by_analogy": true}, {"formula": "LaI2", "space_group": "P6_3/mmc", "share_of_atoms": 0.353, "formation_energy_eV_per_atom": -1.654, "structure_is_by_analogy": true}, {"formula": "Tc", "share_of_atoms": 0.012}], "energy_above_that_mixture_meV_per_atom": 4}, "notes_on_the_results": {"notes": ["The crystal's relaxation began in space group P1 with 17 atoms in the primitive cell, and ended within 0.03 Å of the higher symmetry of space group P-1.", "Through its 5 I, La1 shares edges with 2 La, and corners with 6 La (La–I–La 76 to 172°). Through its 5 I, La2 shares edges with 2 La, and corners with 7 La (La–I–La 76 to 172°). Through its 5 I, La3 shares edges with 3 La, and corners with 5 La (La–I–La 76 to 170°). That count leaves out Tc.", "The LaI₂ in the mixture lies 9 meV per atom below a measured form, which is in space group I4/mmm (COD 1529708).", "No other structure of this formula was found to lie lower.", "Where a spin is spread over several atoms, as here, the gap in r²SCAN+rVV10 was typically about half of HSE06's in our tests."]}, "run_times": {"relaxation_and_ground_state": ["The learned potential PET-MAD, first guess at the structure, which DFT may not use (17 atoms): 10 s on 4 vCPUs (Intel Xeon).", "Our DFT code, r²SCAN+rVV10 single point, 45 runs: from 11 s (17 atoms, 3×3×3 k-mesh, light settings) to 97 s (34 atoms, 18 k-points, spin-polarised, light settings) on 16 vCPUs, summing to 23 min.", "Our DFT code, r²SCAN+rVV10 relaxation, 8 runs: from 69 s (17 atoms, 80 k-points, spin-polarised, 2 steps) to 9.8 min (17 atoms, 36 k-points, spin-polarised, 11 steps) on 16 vCPUs (Intel Xeon), summing to 25 min.", "Our DFT code, r²SCAN+rVV10 single point with band energies, 3 runs (34 atoms, spin-polarised): from 80 s (12 k-points, bands at 12 k-points) to 11 min (40 k-points, bands at 88 k-points) on 16 vCPUs (Intel Xeon), summing to 20 min.", "Our DFT code, r²SCAN+rVV10+SOC single point with band energies (34 atoms, 12 k-points, bands at 12 k-points): 5.3 min on 16 vCPUs (Intel Xeon).", "Together these used 19 vCPU-hours."]}}